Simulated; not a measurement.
{"formula": "Ti2FePdSb2", "space_group": "I-42d", "property": "Mössbauer parameters", "of": {"nucleus": "121Sb"}, "method": {"name": "r²SCAN", "program": "dft", "known_error": "In our tests its isomer shifts missed 16 measured ones by 0.5 mm/s on average, and its quadrupole couplings missed 83 measured ones of various elements, three of them Sb's, by 10% in the median."}, "notes": ["The parameters are for atoms at rest. Velocities are for the γ ray of 37.13 keV. The coupling is eQVzz, for the ground level's tabulated quadrupole moment Q of −543 mb (Stone, IAEA, INDC(NDS)-0833, 2021).", "The hyperfine field rests on the calculated magnetic order, leaves out its orbital and dipolar parts, and isn't given as a value. At Sb in Pd₂MnSb it was 15% too large (Phys. Rev. C 13, OSTI 7362589).", "The isomer shift is against InSb, from the density at the nucleus by a straight line that is fitted to the measured shifts of 16 sites. In our tests that line put InSb itself at +0.47 mm/s, and not at zero. How well it ranks similar crystals hasn't been tested.", "Spin–orbit coupling is left out, which can move the gradients at and beside Sb. In our tests it moved some heavy elements' by next to nothing, and Bi's in Bi₂Se₃ by over half.", "The gradients are those of the magnetic state, whose order, uneven filling of the orbitals or slight distortion can give a site a gradient or an asymmetry that the structure's symmetry forbids.", "Where the asymmetry is near 1, the signs and Vzz's axis say little.", "The remaining notes are on the crystal's structure and ground state.", "r²SCAN's large moments can open a gap in a chalcogenide or pnictide of Fe, Co or Ni that is really a metal, as FeSe is, though a real gap may also be over twice as wide.", "r²SCAN can choose the wrong magnetic order, or give one to a crystal that really has none."], "values": {"sites": {"Sb": {"isomer_shift_mm_per_s": 2.68, "quadrupole_coupling_mm_per_s": 1.88, "Vzz_1e21_V_per_m2": -4.29, "asymmetry": 0.91, "Vzz_axis": "at 34° to its shortest bond (to Fe)", "contact_hyperfine_field_T": null}}}, "structure": {"cell": {"a": 6.061, "c": 11.979}, "sites": [["Ti", "8d", 0.2342, 0.25, 0.125], ["Fe", "4a", 0, 0, 0], ["Pd", "4b", 0, 0, 0.5], ["Sb", "8d", 0.7635, 0.25, 0.125]], "relaxed_in": "r²SCAN", "starting_structure": "a calculated one from the Open Quantum Materials Database"}, "ground_state": {"method": "r²SCAN", "program": "dft", "energy_above_hull_meV_per_atom": 0, "magnetic_order": "ferrimagnetic"}, "notes_on_the_results": {"notes": ["At Sb the calculation gives a contact hyperfine field of +9.5 T, counted as positive along the crystal's net spin moment.", "By Löwdin's projections, Sb's valence shell holds 1.55 s and 3.85 p electrons, of which the p orbital along the axis of Vzz holds 1.29 electrons, and the two across it 1.28 each on average. These counts move charge from anions to cations, so they compare only between sites with like neighbours, and to about 0.03 electron. In our tests an imbalance of under 0.2 electron followed the gradient poorly. In a few test crystals an s electron was worth about −19 mm/s of shift, and a p electron +1."]}, "run_times": {"this_property": ["r²SCAN single point with electric field gradients (12 atoms, 6×6×6 k-mesh, spin-polarised): 61 s on 4 vCPUs (AMD EPYC).", "r²SCAN single point (12 atoms, 6×6×6 k-mesh, spin-polarised): 78 s on 4 vCPUs (AMD EPYC).", "Together these used 9.3 vCPU-minutes."]}}